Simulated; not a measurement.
{"material": "amorphous Zr₀.₇Si₀.₃O₁.₂₂N₀.₅₂ on Ge", "family": "amorphous insulators on silicon, germanium and other cubic channels", "design": {"channel": "Ge", "host": "Zr", "guest": "Si", "share": 0.3, "nitrogen": 0.3}, "what": "one periodic stack of amorphous Zr₀.₇Si₀.₃O₁.₂₂N₀.₅₂ and Ge(001), with two interfaces", "formula": "Zr35Ge88N30O71Si15", "method": "A stack is periodic, with two abrupt interfaces on Ge(001), and has no native oxide, interlayer, hydrogen or fixed charge. The insulator has just enough extra anions to take the electrons of the faces' cut bonds. The insulator was melted and quenched between the faces by the learned potential PET-MAD, with every mass set to 25 u, under restraints that keep the channel whole, its back bonds free of anions, the anions apart and the film unpolarised. Then r²SCAN relaxed it for up to about eight steps at one k-point, with the channel's inner planes held, and lined up the two sides by the potentials at their atoms. The insulator's edges are medians over 6 cells of the glass alone, which PET-MAD quenched and r²SCAN relaxed. They are from PBE0 with 1/ε∞ of exact exchange, in one snapshot of PET-MAD's zero-point and 300 K vibrations. The channel's edges are HSE06's at r²SCAN's lattice, with the valence edge raised as spin–orbit coupling raises r²SCAN's. The code is our DFT code, but for the channel's lattice and spin–orbit shift and the glass's ε∞, which are VASP's.", "check_against_measurements": {"summary": "This method failed its check, against internal photoemission from one group on 12 channels and photoemission from seven groups on silicon. Between channels, a change in the insulator's conduction edge over the channel's valence edge was 0.68 eV off (root mean square), where 0.5 was allowed and predicting no change gives 0.70. A change of insulator was 0.69 eV off for electrons, against 0.64, and 0.87 for holes, against 0.92. Without silica, both were about twice as far off as predicting no change. Against internal photoemission, the conduction edges of insulators other than silica lay 0.5 eV too low on silicon, on average, and 0.5 eV too high on germanium. Barriers for holes were 0.7 eV too high on average, and Al₂O₃'s and HfO₂'s on silicon 0.9 to 2.3 eV too high. Nine of the alloy channels weren't compared, SiGe among them. The channel's gap, which the barrier for electrons subtracts, is unchecked, as are the density, the permittivity and the bonds.", "properties": {}}, "caveats": ["The potential feels no long-range field, and it sets where the ions near the interface end up, and so the interface's dipole. Melting eight pairs again in r²SCAN moved their mean barriers by up to 0.7 eV, and the standard errors leave that out.", "A stack has a gap if r²SCAN gives it over 0.3 eV at its one k-point. The others are averaged in, and the mean is unsound if they are the majority.", "By our own rule, a cell is partly crystallised if its cations' strongest Bragg peak is over half a perfect crystal's. Glassy ones have 0.15 to 0.4 of it, and some lie between.", "The hybrid's gaps of these glasses can miss those of real films by about 2 eV either way. Silica's is 9.9 eV against a measured 8.9 (Afanas'ev and Stesmans, 2000)."], "this_stack": {"electron_barrier_ev": 2.001, "hole_barrier_ev": 1.693, "r2scan_gap_at_one_k_point_ev": 0.746}, "mean_of_all_stacks": {"electron_barrier_ev": 2.101, "hole_barrier_ev": 1.594, "percent_with_a_gap": 50.0}, "partly_crystallised": false, "strongest_bragg_peak_of_the_cations": 0.134, "mean_atom_of_the_channel_faces": {"bonds_to_insulator_anions": 1.938, "bonds_to_insulator_cations": 0.062, "bonds_along_the_face": 0.0, "share_with_under_four_bonds": 0.062}, "largest_force_left_ev_angstrom": 0.177, "quench_ps": 13.8, "structure_from_learned_potential": {"lattice_angstrom": [[11.361, 0.0, 0.0], [0.0, 11.361, 0.0], [0.0, 0.0, 32.385]], "sites_fractional": [["Ge", 0.0269, 0.9973, 0.4477], ["Ge", 0.2039, 0.2206, 0.4319], ["Ge", 0.966, 0.4527, 0.4414], ["Ge", 0.2622, 0.76, 0.4346], ["Ge", 0.4575, 0.9614, 0.4507], ["Ge", 0.7494, 0.2438, 0.4334], ["Ge", 0.538, 0.5148, 0.4385], ["Ge", 0.7357, 0.7346, 0.4381], ["Ge", 0.1108, 0.3719, 0.3911], ["Ge", 0.371, 0.1124, 0.4002], ["Ge", 0.1303, 0.8794, 0.3936], ["Ge", 0.38, 0.6175, 0.3968], ["Ge", 0.6257, 0.3709, 0.3906], ["Ge", 0.8733, 0.0956, 0.3989], ["Ge", 0.6095, 0.8724, 0.3995], ["Ge", 0.8809, 0.6205, 0.3985], ["Ge", 0.988, 0.235, 0.3512], ["Ge", 0.2508, 0.0027, 0.3501], ["Ge", 0.0011, 0.7497, 0.353], ["Ge", 0.2491, 0.4976, 0.3521], ["Ge", 0.4917, 0.2439, 0.3527], ["Ge", 0.7405, 0.9902, 0.3529], ["Ge", 0.4975, 0.7463, 0.3518], ["Ge", 0.7543, 0.5022, 0.3508], ["Ge", 0.125, 0.125, 0.307], ["Ge", 0.375, 0.375, 0.307], ["Ge", 0.125, 0.625, 0.307], ["Ge", 0.375, 0.875, 0.307], ["Ge", 0.625, 0.125, 0.307], ["Ge", 0.875, 0.375, 0.307], ["Ge", 0.625, 0.625, 0.307], ["Ge", 0.875, 0.875, 0.307], ["Ge", 0.0, 0.0, 0.2631], ["Ge", 0.25, 0.25, 0.2631], ["Ge", 0.0, 0.5, 0.2631], ["Ge", 0.25, 0.75, 0.2631], ["Ge", 0.5, 0.0, 0.2631], ["Ge", 0.75, 0.25, 0.2631], ["Ge", 0.5, 0.5, 0.2631], ["Ge", 0.75, 0.75, 0.2631], ["Ge", 0.125, 0.375, 0.2193], ["Ge", 0.375, 0.125, 0.2193], ["Ge", 0.125, 0.875, 0.2193], ["Ge", 0.375, 0.625, 0.2193], ["Ge", 0.625, 0.375, 0.2193], ["Ge", 0.875, 0.125, 0.2193], ["Ge", 0.625, 0.875, 0.2193], ["Ge", 0.875, 0.625, 0.2193], ["Ge", 0.0, 0.25, 0.1754], ["Ge", 0.25, 0.0, 0.1754], ["Ge", 0.0, 0.75, 0.1754], ["Ge", 0.25, 0.5, 0.1754], ["Ge", 0.5, 0.25, 0.1754], ["Ge", 0.75, 0.0, 0.1754], ["Ge", 0.5, 0.75, 0.1754], ["Ge", 0.75, 0.5, 0.1754], ["Ge", 0.125, 0.125, 0.1316], ["Ge", 0.375, 0.375, 0.1316], ["Ge", 0.125, 0.625, 0.1316], ["Ge", 0.375, 0.875, 0.1316], ["Ge", 0.625, 0.125, 0.1316], ["Ge", 0.875, 0.375, 0.1316], ["Ge", 0.625, 0.625, 0.1316], ["Ge", 0.875, 0.875, 0.1316], ["Ge", 0.9966, 0.0062, 0.0847], ["Ge", 0.2492, 0.2559, 0.0874], ["Ge", 0.9969, 0.5024, 0.0907], ["Ge", 0.2469, 0.7544, 0.0884], ["Ge", 0.5033, 0.9984, 0.0887], ["Ge", 0.7495, 0.2518, 0.0834], ["Ge", 0.5012, 0.5011, 0.0845], ["Ge", 0.7472, 0.7564, 0.0856], ["Ge", 0.1262, 0.3915, 0.0464], ["Ge", 0.3895, 0.1363, 0.0483], ["Ge", 0.127, 0.8812, 0.0436], ["Ge", 0.3735, 0.6355, 0.0443], ["Ge", 0.6228, 0.3751, 0.0363], ["Ge", 0.8837, 0.137, 0.0354], ["Ge", 0.6222, 0.8821, 0.0399], ["Ge", 0.8843, 0.6322, 0.047], ["Ge", 0.9988, 0.2973, 0.9935], ["Ge", 0.266, 0.0117, 0.0073], ["Ge", 0.0298, 0.7277, 0.0012], ["Ge", 0.2386, 0.5223, 0.0019], ["Ge", 0.524, 0.2156, 0.9926], ["Ge", 0.7356, 0.0229, 0.9947], ["Ge", 0.4609, 0.7882, 0.9988], ["Ge", 0.7732, 0.5037, 0.0019], ["Zr", 0.6941, 0.5518, 0.8332], ["Si", 0.0598, 0.4928, 0.8416], ["O", 0.0082, 0.1413, 0.5496], ["O", 0.3827, 0.9241, 0.8022], ["N", 0.972, 0.7664, 0.9498], ["N", 0.4293, 0.6755, 0.7799], ["N", 0.6956, 0.0469, 0.5749], ["Zr", 0.1478, 0.0013, 0.9099], ["O", 0.4286, 0.0323, 0.6592], ["O", 0.317, 0.5989, 0.6804], ["O", 0.2359, 0.0424, 0.5485], ["O", 0.5083, 0.0594, 0.7529], ["Zr", 0.7317, 0.1786, 0.69], ["O", 0.8917, 0.4198, 0.974], ["O", 0.1567, 0.682, 0.4621], ["Zr", 0.0107, 0.6849, 0.7614], ["Si", 0.4206, 0.0608, 0.793], ["N", 0.1387, 0.7982, 0.8062], ["O", 0.1078, 0.244, 0.7717], ["Zr", 0.8371, 0.1643, 0.5884], ["Zr", 0.5905, 0.1377, 0.5316], ["Si", 0.9607, 0.7343, 0.6669], ["O", 0.1964, 0.5096, 0.8309], ["O", 0.5346, 0.2707, 0.6604], ["O", 0.6518, 0.6114, 0.4576], ["Zr", 0.3523, 0.905, 0.5342], ["Si", 0.3124, 0.1546, 0.566], ["O", 0.4585, 0.8651, 0.5774], ["N", 0.9264, 0.6327, 0.7038], ["O", 0.8005, 0.4973, 0.8777], ["O", 0.3034, 0.5247, 0.5149], ["Si", 0.3863, 0.8086, 0.9073], ["Zr", 0.2245, 0.4666, 0.7136], ["Zr", 0.3603, 0.2145, 0.6594], ["N", 0.1453, 0.6328, 0.976], ["O", 0.5057, 0.5733, 0.6386], ["O", 0.4487, 0.1101, 0.5771], ["O", 0.7694, 0.5266, 0.5479], ["Zr", 0.6704, 0.9047, 0.889], ["N", 0.6795, 0.0811, 0.8806], ["Zr", 0.5339, 0.9523, 0.7062], ["N", 0.0892, 0.6119, 0.5686], ["O", 0.261, 0.1967, 0.6096], ["N", 0.0994, 0.738, 0.6448], ["N", 0.0739, 0.8398, 0.7252], ["Si", 0.907, 0.8906, 0.9312], ["Zr", 0.6762, 0.09, 0.8116], ["O", 0.6954, 0.4364, 0.7889], ["O", 0.8952, 0.8659, 0.6737], ["N", 0.3516, 0.847, 0.4699], ["O", 0.3193, 0.4013, 0.6604], ["O", 0.7133, 0.5963, 0.9632], ["N", 0.2784, 0.4009, 0.9704], ["Zr", 0.2648, 0.6585, 0.8082], ["Zr", 0.413, 0.4087, 0.536], ["N", 0.4685, 0.7341, 0.9454], ["O", 0.9333, 0.0202, 0.6087], ["Zr", 0.7114, 0.3981, 0.5155], ["Zr", 0.9057, 0.4637, 0.6762], ["O", 0.5873, 0.2745, 0.8991], ["N", 0.1819, 0.6224, 0.7459], ["N", 0.478, 0.0208, 0.5019], ["Si", 0.9095, 0.8023, 0.5091], ["O", 0.7884, 0.8155, 0.4814], ["O", 0.868, 0.2943, 0.7964], ["O", 0.4246, 0.1924, 0.9506], ["N", 0.0033, 0.9204, 0.4968], ["O", 0.9866, 0.0047, 0.9395], ["O", 0.8357, 0.2797, 0.5395], ["O", 0.8577, 0.7043, 0.629], ["O", 0.8031, 0.3586, 0.7177], ["O", 0.2018, 0.0931, 0.9654], ["O", 0.5949, 0.567, 0.7187], ["O", 0.2501, 0.1829, 0.7053], ["Zr", 0.983, 0.9107, 0.8325], ["Si", 0.6956, 0.1889, 0.9159], ["Zr", 0.4967, 0.7885, 0.8274], ["O", 0.6687, 0.2056, 0.4799], ["Zr", 0.4582, 0.1072, 0.8882], ["O", 0.3254, 0.256, 0.5312], ["N", 0.3601, 0.7202, 0.8647], ["N", 0.8843, 0.8174, 0.7872], ["O", 0.2817, 0.1039, 0.8892], ["Si", 0.2373, 0.2271, 0.753], ["O", 0.0415, 0.5519, 0.8891], ["O", 0.7222, 0.9227, 0.7455], ["O", 0.0214, 0.3549, 0.8544], ["O", 0.8185, 0.2577, 0.9122], ["O", 0.3158, 0.8782, 0.7195], ["O", 0.2546, 0.8469, 0.9251], ["O", 0.6335, 0.7092, 0.8726], ["Zr", 0.9948, 0.1864, 0.8132], ["Zr", 0.9097, 0.609, 0.5762], ["N", 0.596, 0.3203, 0.5569], ["N", 0.6567, 0.7017, 0.7871], ["O", 0.1913, 0.8273, 0.5702], ["O", 0.7229, 0.5044, 0.6482], ["O", 0.5355, 0.438, 0.4873], ["O", 0.2942, 0.633, 0.6069], ["O", 0.8794, 0.1041, 0.7085], ["Zr", 0.9152, 0.9492, 0.7327], ["O", 0.0582, 0.2951, 0.9414], ["Si", 0.7346, 0.832, 0.7856], ["O", 0.5531, 0.774, 0.7116], ["O", 0.3863, 0.9242, 0.9886], ["N", 0.7695, 0.2641, 0.6341], ["Zr", 0.5825, 0.6091, 0.9239], ["O", 0.7719, 0.9196, 0.9514], ["O", 0.5524, 0.488, 0.8655], ["O", 0.9397, 0.4807, 0.6173], ["N", 0.6576, 0.9095, 0.8234], ["O", 0.9494, 0.6645, 0.5063], ["N", 0.481, 0.9195, 0.8907], ["N", 0.0528, 0.4231, 0.4904], ["N", 0.8502, 0.3468, 0.4605], ["O", 0.0687, 0.419, 0.6952], ["N", 0.4963, 0.1355, 0.8279], ["Si", 0.1687, 0.702, 0.5986], ["Zr", 0.6193, 0.3754, 0.6211], ["Zr", 0.9845, 0.2613, 0.5029], ["Zr", 0.5503, 0.9822, 0.6129], ["O", 0.8572, 0.0622, 0.8145], ["Zr", 0.219, 0.7463, 0.6971], ["Zr", 0.6363, 0.6509, 0.6644], ["O", 0.3706, 0.3287, 0.8865], ["O", 0.3018, 0.3531, 0.7537], ["O", 0.4141, 0.4381, 0.5954], ["O", 0.6877, 0.2093, 0.7584], ["Zr", 0.047, 0.9652, 0.5595], ["Si", 0.5512, 0.6694, 0.7495], ["O", 0.8572, 0.8738, 0.8831], ["Zr", 0.92, 0.3979, 0.9078], ["Zr", 0.1969, 0.9245, 0.7663], ["O", 0.507, 0.4578, 0.9396], ["O", 0.644, 0.8154, 0.6281], ["Zr", 0.1332, 0.5765, 0.5098], ["O", 0.0759, 0.8482, 0.8828], ["O", 0.0603, 0.0685, 0.858], ["N", 0.6532, 0.1393, 0.9653], ["Zr", 0.8106, 0.884, 0.6145], ["N", 0.6578, 0.0241, 0.668], ["O", 0.2898, 0.1116, 0.779], ["O", 0.0434, 0.0178, 0.7774], ["Si", 0.7649, 0.3313, 0.7652], ["Zr", 0.26, 0.2697, 0.9354], ["N", 0.9014, 0.8283, 0.5616], ["Si", 0.3647, 0.5302, 0.6351], ["O", 0.9778, 0.5577, 0.8076], ["Zr", 0.1167, 0.7014, 0.9167], ["Si", 0.4956, 0.3865, 0.8967], ["N", 0.0841, 0.1494, 0.4596]]}, "structure_after_r2scan": {"lattice_angstrom": [[11.361, 0.0, 0.0], [0.0, 11.361, 0.0], [0.0, 0.0, 32.385]], "sites_fractional": [["Ge", 0.026, 0.9963, 0.4461], ["Ge", 0.2005, 0.2161, 0.4292], ["Ge", 0.9656, 0.4543, 0.4409], ["Ge", 0.2653, 0.7608, 0.4344], ["Ge", 0.46, 0.9607, 0.4504], ["Ge", 0.7513, 0.2447, 0.4323], ["Ge", 0.5399, 0.516, 0.4375], ["Ge", 0.7352, 0.7354, 0.4369], ["Ge", 0.1106, 0.3751, 0.3912], ["Ge", 0.3721, 0.1107, 0.4001], ["Ge", 0.1328, 0.8789, 0.3933], ["Ge", 0.38, 0.6177, 0.3969], ["Ge", 0.627, 0.3709, 0.3903], ["Ge", 0.8731, 0.0964, 0.3983], ["Ge", 0.6098, 0.8728, 0.399], ["Ge", 0.8811, 0.622, 0.3988], ["Ge", 0.9899, 0.2351, 0.3512], ["Ge", 0.2509, 0.0026, 0.3493], ["Ge", 0.0019, 0.7495, 0.3525], ["Ge", 0.25, 0.4979, 0.3514], ["Ge", 0.4919, 0.2443, 0.352], ["Ge", 0.7405, 0.9907, 0.352], ["Ge", 0.4977, 0.7461, 0.3513], ["Ge", 0.7553, 0.5028, 0.3506], ["Ge", 0.125, 0.125, 0.307], ["Ge", 0.375, 0.375, 0.307], ["Ge", 0.125, 0.625, 0.307], ["Ge", 0.375, 0.875, 0.307], ["Ge", 0.625, 0.125, 0.307], ["Ge", 0.875, 0.375, 0.307], ["Ge", 0.625, 0.625, 0.307], ["Ge", 0.875, 0.875, 0.307], ["Ge", 0.0, 0.0, 0.2631], ["Ge", 0.25, 0.25, 0.2631], ["Ge", 0.0, 0.5, 0.2631], ["Ge", 0.25, 0.75, 0.2631], ["Ge", 0.5, 0.0, 0.2631], ["Ge", 0.75, 0.25, 0.2631], ["Ge", 0.5, 0.5, 0.2631], ["Ge", 0.75, 0.75, 0.2631], ["Ge", 0.125, 0.375, 0.2193], ["Ge", 0.375, 0.125, 0.2193], ["Ge", 0.125, 0.875, 0.2193], ["Ge", 0.375, 0.625, 0.2193], ["Ge", 0.625, 0.375, 0.2193], ["Ge", 0.875, 0.125, 0.2193], ["Ge", 0.625, 0.875, 0.2193], ["Ge", 0.875, 0.625, 0.2193], ["Ge", 0.0, 0.25, 0.1754], ["Ge", 0.25, 0.0, 0.1754], ["Ge", 0.0, 0.75, 0.1754], ["Ge", 0.25, 0.5, 0.1754], ["Ge", 0.5, 0.25, 0.1754], ["Ge", 0.75, 0.0, 0.1754], ["Ge", 0.5, 0.75, 0.1754], ["Ge", 0.75, 0.5, 0.1754], ["Ge", 0.125, 0.125, 0.1316], ["Ge", 0.375, 0.375, 0.1316], ["Ge", 0.125, 0.625, 0.1316], ["Ge", 0.375, 0.875, 0.1316], ["Ge", 0.625, 0.125, 0.1316], ["Ge", 0.875, 0.375, 0.1316], ["Ge", 0.625, 0.625, 0.1316], ["Ge", 0.875, 0.875, 0.1316], ["Ge", 0.9982, 0.005, 0.0851], ["Ge", 0.2486, 0.2562, 0.0878], ["Ge", 0.9965, 0.5014, 0.0908], ["Ge", 0.2478, 0.753, 0.0883], ["Ge", 0.5022, 0.9986, 0.0888], ["Ge", 0.7502, 0.2501, 0.0835], ["Ge", 0.5018, 0.5006, 0.085], ["Ge", 0.7475, 0.7562, 0.0861], ["Ge", 0.1259, 0.3911, 0.0464], ["Ge", 0.3864, 0.1354, 0.048], ["Ge", 0.1252, 0.8781, 0.0432], ["Ge", 0.3739, 0.6327, 0.0441], ["Ge", 0.6227, 0.3736, 0.0365], ["Ge", 0.8846, 0.1348, 0.0352], ["Ge", 0.6222, 0.8812, 0.0398], ["Ge", 0.8832, 0.6311, 0.047], ["Ge", 0.9972, 0.2987, 0.9937], ["Ge", 0.2654, 0.0079, 0.0077], ["Ge", 0.029, 0.7241, 0.0013], ["Ge", 0.2381, 0.5199, 0.002], ["Ge", 0.5238, 0.2133, 0.9932], ["Ge", 0.7357, 0.0222, 0.9953], ["Ge", 0.4618, 0.7857, 0.999], ["Ge", 0.7723, 0.5019, 0.0025], ["Zr", 0.6907, 0.5517, 0.833], ["Si", 0.0611, 0.4922, 0.8411], ["O", 0.011, 0.1387, 0.5472], ["O", 0.3771, 0.9264, 0.8028], ["N", 0.971, 0.7636, 0.9502], ["N", 0.4308, 0.6778, 0.7799], ["N", 0.7002, 0.0463, 0.5756], ["Zr", 0.148, 0.9987, 0.9099], ["O", 0.4195, 0.0353, 0.6572], ["O", 0.3106, 0.6035, 0.6787], ["O", 0.2401, 0.0421, 0.547], ["O", 0.5106, 0.0553, 0.7546], ["Zr", 0.7259, 0.175, 0.6902], ["O", 0.8892, 0.4174, 0.9745], ["O", 0.1568, 0.6853, 0.4616], ["Zr", 0.0092, 0.6833, 0.7605], ["Si", 0.4189, 0.062, 0.7935], ["N", 0.1398, 0.7993, 0.8059], ["O", 0.1082, 0.2446, 0.7717], ["Zr", 0.8438, 0.1623, 0.5878], ["Zr", 0.5958, 0.1354, 0.5308], ["Si", 0.9588, 0.7335, 0.6653], ["O", 0.198, 0.5096, 0.8308], ["O", 0.5339, 0.2706, 0.6583], ["O", 0.6497, 0.6152, 0.457], ["Zr", 0.3558, 0.9035, 0.5341], ["Si", 0.3153, 0.1556, 0.5643], ["O", 0.456, 0.8668, 0.5791], ["N", 0.9257, 0.6334, 0.7029], ["O", 0.7992, 0.4969, 0.8774], ["O", 0.3036, 0.5244, 0.5139], ["Si", 0.3865, 0.8077, 0.9075], ["Zr", 0.223, 0.4682, 0.7115], ["Zr", 0.3595, 0.218, 0.6574], ["N", 0.1434, 0.6304, 0.9765], ["O", 0.4984, 0.594, 0.639], ["O", 0.4515, 0.1117, 0.5756], ["O", 0.7703, 0.5222, 0.547], ["Zr", 0.6704, 0.9043, 0.8894], ["N", 0.6779, 0.0793, 0.8811], ["Zr", 0.5124, 0.9524, 0.706], ["N", 0.0864, 0.6117, 0.5671], ["O", 0.2615, 0.2, 0.6074], ["N", 0.0979, 0.7387, 0.6435], ["N", 0.075, 0.8409, 0.7247], ["Si", 0.9069, 0.8886, 0.9319], ["Zr", 0.6762, 0.0849, 0.8103], ["O", 0.6937, 0.434, 0.7894], ["O", 0.8944, 0.8652, 0.673], ["N", 0.3542, 0.8479, 0.4695], ["O", 0.3198, 0.4063, 0.6585], ["O", 0.7123, 0.5933, 0.9636], ["N", 0.2784, 0.3984, 0.9707], ["Zr", 0.2647, 0.6581, 0.8067], ["Zr", 0.4154, 0.4109, 0.5356], ["N", 0.4675, 0.731, 0.9458], ["O", 0.9375, 0.0159, 0.607], ["Zr", 0.7124, 0.3964, 0.5135], ["Zr", 0.904, 0.4633, 0.6754], ["O", 0.5864, 0.2723, 0.9002], ["N", 0.1825, 0.625, 0.7451], ["N", 0.4837, 0.0176, 0.5019], ["Si", 0.9097, 0.8003, 0.507], ["O", 0.7877, 0.817, 0.48], ["O", 0.8684, 0.2928, 0.7949], ["O", 0.4243, 0.1895, 0.9518], ["N", 0.0042, 0.9178, 0.495], ["O", 0.9885, 0.0014, 0.9404], ["O", 0.8366, 0.2763, 0.5387], ["O", 0.8563, 0.7037, 0.6278], ["O", 0.7997, 0.3598, 0.7172], ["O", 0.2022, 0.0899, 0.9659], ["O", 0.5953, 0.5698, 0.718], ["O", 0.2505, 0.189, 0.7043], ["Zr", 0.983, 0.9092, 0.8329], ["Si", 0.6956, 0.1869, 0.9161], ["Zr", 0.4954, 0.7893, 0.8271], ["O", 0.6715, 0.2044, 0.4788], ["Zr", 0.4588, 0.1065, 0.8888], ["O", 0.3276, 0.2583, 0.5299], ["N", 0.3611, 0.721, 0.8645], ["N", 0.8868, 0.8142, 0.7878], ["O", 0.2827, 0.1017, 0.8903], ["Si", 0.2372, 0.2316, 0.7523], ["O", 0.0416, 0.5519, 0.8884], ["O", 0.7277, 0.9279, 0.7484], ["O", 0.0209, 0.3551, 0.8543], ["O", 0.8177, 0.2572, 0.9122], ["O", 0.3177, 0.8835, 0.7189], ["O", 0.2548, 0.8442, 0.9259], ["O", 0.6332, 0.7064, 0.873], ["Zr", 0.9946, 0.1855, 0.813], ["Zr", 0.9085, 0.61, 0.5743], ["N", 0.597, 0.3171, 0.555], ["N", 0.6581, 0.7014, 0.7868], ["O", 0.1899, 0.8269, 0.5688], ["O", 0.7168, 0.5041, 0.6468], ["O", 0.5364, 0.4401, 0.4865], ["O", 0.2907, 0.6321, 0.6043], ["O", 0.8762, 0.1023, 0.7076], ["Zr", 0.9132, 0.9489, 0.7317], ["O", 0.0572, 0.2935, 0.9423], ["Si", 0.7373, 0.8306, 0.7864], ["O", 0.5544, 0.7781, 0.712], ["O", 0.3868, 0.9211, 0.9901], ["N", 0.7717, 0.2597, 0.634], ["Zr", 0.5821, 0.6066, 0.924], ["O", 0.7725, 0.9183, 0.9525], ["O", 0.5505, 0.4858, 0.8663], ["O", 0.9364, 0.4832, 0.6169], ["N", 0.659, 0.9056, 0.8245], ["O", 0.9476, 0.6622, 0.5038], ["N", 0.4817, 0.919, 0.8922], ["N", 0.0545, 0.4227, 0.4892], ["N", 0.849, 0.3498, 0.46], ["O", 0.0665, 0.419, 0.6944], ["N", 0.4971, 0.1327, 0.8286], ["Si", 0.1658, 0.7018, 0.5973], ["Zr", 0.6271, 0.3688, 0.6191], ["Zr", 0.9848, 0.2618, 0.5013], ["Zr", 0.5515, 0.9844, 0.6134], ["O", 0.8565, 0.062, 0.8163], ["Zr", 0.2167, 0.7511, 0.6963], ["Zr", 0.6361, 0.654, 0.6636], ["O", 0.3702, 0.3258, 0.8876], ["O", 0.3002, 0.3586, 0.7531], ["O", 0.4238, 0.4457, 0.5948], ["O", 0.6861, 0.2084, 0.758], ["Zr", 0.0498, 0.964, 0.5571], ["Si", 0.5526, 0.6717, 0.749], ["O", 0.8577, 0.8727, 0.8839], ["Zr", 0.9184, 0.3978, 0.9071], ["Zr", 0.1954, 0.9271, 0.7666], ["O", 0.508, 0.4548, 0.9407], ["O", 0.6473, 0.8219, 0.6272], ["Zr", 0.1346, 0.5766, 0.5084], ["O", 0.076, 0.845, 0.883], ["O", 0.061, 0.067, 0.8584], ["N", 0.6548, 0.1395, 0.9663], ["Zr", 0.813, 0.8819, 0.6121], ["N", 0.6435, 0.0253, 0.6706], ["O", 0.2915, 0.1165, 0.7781], ["O", 0.0409, 0.0181, 0.7777], ["Si", 0.7632, 0.3306, 0.7646], ["Zr", 0.2588, 0.267, 0.9361], ["N", 0.9018, 0.8247, 0.5595], ["Si", 0.3646, 0.5361, 0.6338], ["O", 0.98, 0.5562, 0.8067], ["Zr", 0.1163, 0.6995, 0.917], ["Si", 0.4949, 0.3844, 0.8976], ["N", 0.0813, 0.1497, 0.4578]]}, "definitions": "The barrier for holes is the channel's valence edge less the insulator's, and that for electrons is the insulator's conduction edge less the channel's. By our own rule, the glass's valence edge passes over one filled level for every 20 anions, which in oxides usually puts it 0.2 to 0.7 eV under the highest, and with nitrogen can put it further. Its conduction edge passes over up to as many empty levels that are spread over fewer than ten atoms.", "run_times": ["r²SCAN and HSE06 on the channel's crystal in our DFT code (8 atoms): 44 s on 16 vCPUs (Intel Xeon).", "melt, quench and vibrations of the glass with PET-MAD, 6 runs (107 atoms): 1,400 to 2,606 s each on 4 vCPUs (AMD EPYC, Intel Xeon).", "r²SCAN relaxation of the glass in our DFT code, 6 runs (107 atoms): 253 to 746 s each on 16 vCPUs (AMD EPYC, Intel Xeon).", "levels of the glass in our DFT code, once with HSE06 and twice with dielectric-dependent PBE0, 6 runs (107 atoms): 296 to 709 s each on 16 vCPUs (Intel Xeon).", "melt and quench of the insulator on the channel with PET-MAD, 10 runs (239 atoms): 594 to 1,401 s each on 16 vCPUs (AMD EPYC, Intel Xeon).", "r²SCAN relaxation of the stack in our DFT code, 10 runs (239 atoms): 313 to 1,068 s each on 16 vCPUs (AMD EPYC, Intel Xeon)."]}